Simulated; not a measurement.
{"material": "amorphous Ta₁O₂.₁₄N₀.₂₄ on GaN", "family": "amorphous insulators on GaN and silicon carbide", "design": {"channel": "GaN", "host": "Ta", "guest": null, "share": 0.5, "nitrogen": 0.1}, "what": "one periodic stack of amorphous Ta₁O₂.₁₄N₀.₂₄ and GaN(0001), with two interfaces", "formula": "Ga120Ta30H18N128O72", "method": "Quenched from the melt with the learned potential PET-MAD, and partly relaxed in r²SCAN with the channel's inner planes held. The barriers use this stack's line-up, HSE06 edges for the channel, and dielectric-dependent PBE0 edges for the vibrating glass. The channel is two mirrored halves, whose backs are capped with hydrogen and face each other across a gap.", "check_against_measurements": {"summary": "Barriers for holes were compared with 18 photoemission values from three groups, mostly of simple oxides on GaN. A change of insulator within one group's values was 0.63 eV off, against 1.03 eV for predicting no change, but among the metal oxides alone it was hardly better than predicting no change. Barriers for electrons failed the same check (1.6 eV off, no better than no change), and oxynitrides, the interface's own dipole and the other properties are unchecked.", "properties": {"barrier for holes": {"bar": "missed, with an error in a change of 0.63 eV, where 0.5 was allowed and predicting no change gives 1.03", "least_change_taken_as_resolved": "0.65 eV"}}, "failed": {"barrier for electrons": "an error in a change of 1.63 eV, against a bar of 0.50 and 1.60 for predicting no change"}}, "known_limit": "Against 12 measured cases on GaN and SiC, ten of this method's conduction edges were within about 0.8 eV, as often high as low. MgO's was about 3 eV too low, and that of an oxide of Al and Ti 1.5 eV too high. So a change in the barrier for electrons between insulators was no better than predicting none.", "caveats": ["By our own rule, a cell is partly crystallised if its cations' strongest Bragg peak is over half a perfect crystal's. Glassy ones have 0.15 to 0.4 of it, and some lie between.", "The hybrid's gaps of these glasses can miss those of real films by about 2 eV either way. Silica's is 9.9 eV against a measured 8.9 (Afanas'ev and Stesmans, 2000), and MgO's barriers on GaN are 2.3 eV for holes and 0.1 for electrons, against a measured 1.2 and 2.8 (Supardan and colleagues, 2019)."], "against_photoemission": "This very pair wasn't compared. In the check's Ta₂O₅ on GaN, the insulator's conduction edge over the channel's valence edge is 0.78 eV above one group's measured value, and the barrier for holes is 0.44 eV above one group's measured value. Nitrogen moves the valence edge, and this design may miss by another amount.", "quench_ps": 13.8, "partly_crystallised": false, "strongest_bragg_peak_of_the_cations": 0.358, "barriers_ev": {"electrons": 1.498, "holes": 0.128}, "r2scan_gap_at_one_k_point_ev": 2.085, "largest_force_left_ev_angstrom": 0.122, "structure_from_learned_potential": {"lattice_angstrom": [[9.567, 5.524, 0.0], [-9.567, 5.524, 0.0], [0.0, 0.0, 46.562]], "sites_fractional": [["Ga", 0.0012, 0.5024, 0.6022], ["Ga", 0.1665, 0.8289, 0.6018], ["Ga", 0.9982, 0.9952, 0.6046], ["Ga", 0.1662, 0.333, 0.6003], ["Ga", 0.3324, 0.6638, 0.6012], ["Ga", 0.3312, 0.1641, 0.6018], ["Ga", 0.4976, 0.4972, 0.6019], ["Ga", 0.6635, 0.8292, 0.6017], ["Ga", 0.4986, 0.9961, 0.6019], ["Ga", 0.6612, 0.3317, 0.6029], ["Ga", 0.8332, 0.668, 0.6033], ["Ga", 0.8322, 0.167, 0.6021], ["N", 0.1657, 0.6623, 0.5877], ["N", 0.3323, 0.9977, 0.589], ["N", 0.163, 0.1624, 0.5893], ["N", 0.3339, 0.4989, 0.5873], ["N", 0.4986, 0.8306, 0.5877], ["N", 0.4983, 0.3309, 0.5883], ["N", 0.6649, 0.6643, 0.5878], ["N", 0.8324, 0.9992, 0.5902], ["N", 0.6642, 0.1665, 0.5892], ["N", 0.8309, 0.4979, 0.5898], ["N", 0.0012, 0.832, 0.5889], ["N", 0.998, 0.3338, 0.5886], ["Ga", 0.1666, 0.6658, 0.5463], ["Ga", 0.3333, 0.9995, 0.5469], ["Ga", 0.1659, 0.1655, 0.5471], ["Ga", 0.3341, 0.5004, 0.5462], ["Ga", 0.4999, 0.8327, 0.5464], ["Ga", 0.5002, 0.3335, 0.5466], ["Ga", 0.6664, 0.6662, 0.5467], ["Ga", 0.8335, 0.9997, 0.5474], ["Ga", 0.6663, 0.1669, 0.547], ["Ga", 0.8329, 0.5, 0.5473], ["Ga", 0.9999, 0.8332, 0.5471], ["Ga", 0.9998, 0.3339, 0.5467], ["N", 0.0, 0.5, 0.5331], ["N", 0.1667, 0.8333, 0.5331], ["N", 0.0, 0.0, 0.5331], ["N", 0.1667, 0.3333, 0.5331], ["N", 0.3333, 0.6667, 0.5331], ["N", 0.3333, 0.1667, 0.5331], ["N", 0.5, 0.5, 0.5331], ["N", 0.6667, 0.8333, 0.5331], ["N", 0.5, 0.0, 0.5331], ["N", 0.6667, 0.3333, 0.5331], ["N", 0.8333, 0.6667, 0.5331], ["N", 0.8333, 0.1667, 0.5331], ["Ga", 0.0, 0.5, 0.491], ["Ga", 0.1667, 0.8333, 0.491], ["Ga", 0.0, 0.0, 0.491], ["Ga", 0.1667, 0.3333, 0.491], ["Ga", 0.3333, 0.6667, 0.491], ["Ga", 0.3333, 0.1667, 0.491], ["Ga", 0.5, 0.5, 0.491], ["Ga", 0.6667, 0.8333, 0.491], ["Ga", 0.5, 0.0, 0.491], ["Ga", 0.6667, 0.3333, 0.491], ["Ga", 0.8333, 0.6667, 0.491], ["Ga", 0.8333, 0.1667, 0.491], ["N", 0.1667, 0.6667, 0.4773], ["N", 0.3333, 1.0, 0.4773], ["N", 0.1667, 0.1667, 0.4773], ["N", 0.3333, 0.5, 0.4773], ["N", 0.5, 0.8333, 0.4773], ["N", 0.5, 0.3333, 0.4773], ["N", 0.6667, 0.6667, 0.4773], ["N", 0.8333, 1.0, 0.4773], ["N", 0.6667, 0.1667, 0.4773], ["N", 0.8333, 0.5, 0.4773], ["N", 0.0, 0.8333, 0.4773], ["N", 1.0, 0.3333, 0.4773], ["Ga", 0.1667, 0.6667, 0.4352], ["Ga", 0.3333, 1.0, 0.4352], ["Ga", 0.1667, 0.1667, 0.4352], ["Ga", 0.3333, 0.5, 0.4352], ["Ga", 0.5, 0.8333, 0.4352], ["Ga", 0.5, 0.3333, 0.4352], ["Ga", 0.6667, 0.6667, 0.4352], ["Ga", 0.8333, 1.0, 0.4352], ["Ga", 0.6667, 0.1667, 0.4352], ["Ga", 0.8333, 0.5, 0.4352], ["Ga", 0.0, 0.8333, 0.4352], ["Ga", 1.0, 0.3333, 0.4352], ["N", 0.0, 0.5, 0.4215], ["N", 0.1667, 0.8333, 0.4215], ["N", 0.0, 0.0, 0.4215], ["N", 0.1667, 0.3333, 0.4215], ["N", 0.3333, 0.6667, 0.4215], ["N", 0.3333, 0.1667, 0.4215], ["N", 0.5, 0.5, 0.4215], ["N", 0.6667, 0.8333, 0.4215], ["N", 0.5, 0.0, 0.4215], ["N", 0.6667, 0.3333, 0.4215], ["N", 0.8333, 0.6667, 0.4215], ["N", 0.8333, 0.1667, 0.4215], ["Ga", 0.0, 0.5, 0.3795], ["Ga", 0.1667, 0.8333, 0.3795], ["Ga", 0.0, 0.0, 0.3795], ["Ga", 0.1667, 0.3333, 0.3795], ["Ga", 0.3333, 0.6667, 0.3795], ["Ga", 0.3333, 0.1667, 0.3795], ["Ga", 0.5, 0.5, 0.3795], ["Ga", 0.6667, 0.8333, 0.3795], ["Ga", 0.5, 0.0, 0.3795], ["Ga", 0.6667, 0.3333, 0.3795], ["Ga", 0.8333, 0.6667, 0.3795], ["Ga", 0.8333, 0.1667, 0.3795], ["N", 0.1667, 0.6667, 0.3657], ["N", 0.3333, 1.0, 0.3657], ["N", 0.1667, 0.1667, 0.3657], ["N", 0.3333, 0.5, 0.3657], ["N", 0.5, 0.8333, 0.3657], ["N", 0.5, 0.3333, 0.3657], ["N", 0.6667, 0.6667, 0.3657], ["N", 0.8333, 1.0, 0.3657], ["N", 0.6667, 0.1667, 0.3657], ["N", 0.8333, 0.5, 0.3657], ["N", 0.0, 0.8333, 0.3657], ["N", 1.0, 0.3333, 0.3657], ["H", 0.3333, 1.0, 0.3438], ["H", 0.1667, 0.1667, 0.3438], ["H", 0.3333, 0.5, 0.3438], ["H", 0.5, 0.8333, 0.3438], ["H", 0.6667, 0.6667, 0.3438], ["H", 0.6667, 0.1667, 0.3438], ["H", 0.8333, 0.5, 0.3438], ["H", 0.0, 0.8333, 0.3438], ["H", 1.0, 0.3333, 0.3438], ["Ga", 0.0002, 0.5079, 0.9988], ["Ga", 0.1739, 0.8387, 1.0], ["Ga", 0.0041, 0.0043, 0.9988], ["Ga", 0.1714, 0.3423, 0.9982], ["Ga", 0.3386, 0.6744, 0.0009], ["Ga", 0.3342, 0.1694, 0.9984], ["Ga", 0.5022, 0.5036, 0.0003], ["Ga", 0.6717, 0.8444, 0.9999], ["Ga", 0.5059, 0.0085, 0.9987], ["Ga", 0.6649, 0.334, 0.001], ["Ga", 0.8356, 0.6695, 0.0072], ["Ga", 0.8382, 0.1762, 0.0027], ["N", 0.1684, 0.6705, 0.0133], ["N", 0.3385, 0.0064, 0.0135], ["N", 0.1691, 0.1727, 0.0121], ["N", 0.3369, 0.5057, 0.0142], ["N", 0.5045, 0.8417, 0.0138], ["N", 0.4977, 0.3358, 0.0138], ["N", 0.6697, 0.6741, 0.0131], ["N", 0.8417, 0.0071, 0.0141], ["N", 0.6685, 0.172, 0.0153], ["N", 0.8318, 0.5007, 0.0144], ["N", 0.0039, 0.8366, 0.0136], ["N", 0.0074, 0.3455, 0.0132], ["Ga", 0.1669, 0.667, 0.0555], ["Ga", 0.3351, 0.0016, 0.0554], ["Ga", 0.1677, 0.1682, 0.0548], ["Ga", 0.3332, 0.5003, 0.0557], ["Ga", 0.5005, 0.835, 0.0556], ["Ga", 0.4989, 0.333, 0.0556], ["Ga", 0.6651, 0.6675, 0.0563], ["Ga", 0.8349, 0.0008, 0.0558], ["Ga", 0.666, 0.1665, 0.0563], ["Ga", 0.8331, 0.498, 0.0567], ["Ga", 0.0026, 0.8358, 0.0564], ["Ga", 0.0021, 0.3356, 0.0555], ["N", 0.0, 0.5, 0.0695], ["N", 0.1667, 0.8333, 0.0695], ["N", 0.0, 0.0, 0.0695], ["N", 0.1667, 0.3333, 0.0695], ["N", 0.3333, 0.6667, 0.0695], ["N", 0.3333, 0.1667, 0.0695], ["N", 0.5, 0.5, 0.0695], ["N", 0.6667, 0.8333, 0.0695], ["N", 0.5, 0.0, 0.0695], ["N", 0.6667, 0.3333, 0.0695], ["N", 0.8333, 0.6667, 0.0695], ["N", 0.8333, 0.1667, 0.0695], ["Ga", 0.0, 0.5, 0.1116], ["Ga", 0.1667, 0.8333, 0.1116], ["Ga", 0.0, 0.0, 0.1116], ["Ga", 0.1667, 0.3333, 0.1116], ["Ga", 0.3333, 0.6667, 0.1116], ["Ga", 0.3333, 0.1667, 0.1116], ["Ga", 0.5, 0.5, 0.1116], ["Ga", 0.6667, 0.8333, 0.1116], ["Ga", 0.5, 0.0, 0.1116], ["Ga", 0.6667, 0.3333, 0.1116], ["Ga", 0.8333, 0.6667, 0.1116], ["Ga", 0.8333, 0.1667, 0.1116], ["N", 0.1667, 0.6667, 0.1253], ["N", 0.3333, 1.0, 0.1253], ["N", 0.1667, 0.1667, 0.1253], ["N", 0.3333, 0.5, 0.1253], ["N", 0.5, 0.8333, 0.1253], ["N", 0.5, 0.3333, 0.1253], ["N", 0.6667, 0.6667, 0.1253], ["N", 0.8333, 1.0, 0.1253], ["N", 0.6667, 0.1667, 0.1253], ["N", 0.8333, 0.5, 0.1253], ["N", 0.0, 0.8333, 0.1253], ["N", 1.0, 0.3333, 0.1253], ["Ga", 0.1667, 0.6667, 0.1673], ["Ga", 0.3333, 1.0, 0.1673], ["Ga", 0.1667, 0.1667, 0.1673], ["Ga", 0.3333, 0.5, 0.1673], ["Ga", 0.5, 0.8333, 0.1673], ["Ga", 0.5, 0.3333, 0.1673], ["Ga", 0.6667, 0.6667, 0.1673], ["Ga", 0.8333, 1.0, 0.1673], ["Ga", 0.6667, 0.1667, 0.1673], ["Ga", 0.8333, 0.5, 0.1673], ["Ga", 0.0, 0.8333, 0.1673], ["Ga", 1.0, 0.3333, 0.1673], ["N", 0.0, 0.5, 0.1811], ["N", 0.1667, 0.8333, 0.1811], ["N", 0.0, 0.0, 0.1811], ["N", 0.1667, 0.3333, 0.1811], ["N", 0.3333, 0.6667, 0.1811], ["N", 0.3333, 0.1667, 0.1811], ["N", 0.5, 0.5, 0.1811], ["N", 0.6667, 0.8333, 0.1811], ["N", 0.5, 0.0, 0.1811], ["N", 0.6667, 0.3333, 0.1811], ["N", 0.8333, 0.6667, 0.1811], ["N", 0.8333, 0.1667, 0.1811], ["Ga", 0.0, 0.5, 0.2231], ["Ga", 0.1667, 0.8333, 0.2231], ["Ga", 0.0, 0.0, 0.2231], ["Ga", 0.1667, 0.3333, 0.2231], ["Ga", 0.3333, 0.6667, 0.2231], ["Ga", 0.3333, 0.1667, 0.2231], ["Ga", 0.5, 0.5, 0.2231], ["Ga", 0.6667, 0.8333, 0.2231], ["Ga", 0.5, 0.0, 0.2231], ["Ga", 0.6667, 0.3333, 0.2231], ["Ga", 0.8333, 0.6667, 0.2231], ["Ga", 0.8333, 0.1667, 0.2231], ["N", 0.1667, 0.6667, 0.2369], ["N", 0.3333, 1.0, 0.2369], ["N", 0.1667, 0.1667, 0.2369], ["N", 0.3333, 0.5, 0.2369], ["N", 0.5, 0.8333, 0.2369], ["N", 0.5, 0.3333, 0.2369], ["N", 0.6667, 0.6667, 0.2369], ["N", 0.8333, 1.0, 0.2369], ["N", 0.6667, 0.1667, 0.2369], ["N", 0.8333, 0.5, 0.2369], ["N", 0.0, 0.8333, 0.2369], ["N", 1.0, 0.3333, 0.2369], ["H", 0.3333, 1.0, 0.2588], ["H", 0.1667, 0.1667, 0.2588], ["H", 0.3333, 0.5, 0.2588], ["H", 0.5, 0.8333, 0.2588], ["H", 0.6667, 0.6667, 0.2588], ["H", 0.6667, 0.1667, 0.2588], ["H", 0.8333, 0.5, 0.2588], ["H", 0.0, 0.8333, 0.2588], ["H", 1.0, 0.3333, 0.2588], ["O", 0.176, 0.8252, 0.7608], ["N", 0.5266, 0.3368, 0.9049], ["Ta", 0.0621, 0.7116, 0.8339], ["Ta", 0.5594, 0.4349, 0.8695], ["O", 0.6405, 0.9485, 0.6936], ["Ta", 0.2605, 0.381, 0.8238], ["O", 0.6341, 0.3371, 0.9623], ["O", 0.131, 0.1023, 0.9067], ["O", 0.5036, 0.5224, 0.9609], ["O", 0.3257, 0.2567, 0.7426], ["O", 0.9849, 0.6305, 0.7978], ["Ta", 0.4721, 0.2091, 0.7414], ["O", 0.1081, 0.1852, 0.8405], ["O", 0.8388, 0.2023, 0.6414], ["O", 0.5872, 0.1171, 0.7373], ["O", 0.6831, 0.3845, 0.8532], ["O", 0.0276, 0.011, 0.7041], ["N", 0.8035, 0.6755, 0.6421], ["O", 0.0979, 0.312, 0.7964], ["Ta", 0.6703, 0.9189, 0.8046], ["O", 0.5478, 0.6102, 0.7412], ["O", 0.5672, 0.1003, 0.8643], ["O", 0.8306, 0.1969, 0.9644], ["O", 0.1259, 0.3583, 0.8845], ["O", 0.0889, 0.105, 0.7748], ["Ta", 0.9527, 0.8793, 0.6787], ["O", 0.1505, 0.5888, 0.9156], ["Ta", 0.1928, 0.2964, 0.7592], ["Ta", 0.9957, 0.6019, 0.9231], ["Ta", 0.1581, 0.9732, 0.9353], ["O", 0.8533, 0.458, 0.902], ["O", 0.5813, 0.9195, 0.9097], ["N", 0.8556, 0.8932, 0.8119], ["Ta", 0.65, 0.6468, 0.6623], ["O", 0.0873, 0.6301, 0.718], ["O", 0.4009, 0.361, 0.8456], ["O", 0.9013, 0.9788, 0.8708], ["Ta", 0.6789, 0.5765, 0.7276], ["Ta", 0.038, 0.4241, 0.7215], ["O", 0.0358, 0.9895, 0.96], ["O", 0.2455, 0.4922, 0.742], ["O", 0.97, 0.5554, 0.9616], ["Ta", 0.3275, 0.8949, 0.7897], ["O", 0.861, 0.6645, 0.7449], ["Ta", 0.4973, 0.8344, 0.6667], ["Ta", 0.8318, 0.3449, 0.6602], ["O", 0.0454, 0.2609, 0.7323], ["N", 0.3833, 0.5597, 0.9023], ["Ta", 0.5127, 0.2145, 0.9354], ["O", 0.7636, 0.7475, 0.6978], ["Ta", 0.1489, 0.6922, 0.6735], ["O", 0.1936, 0.8644, 0.9613], ["O", 0.5113, 0.9666, 0.6402], ["O", 0.1837, 0.3657, 0.6387], ["Ta", 0.0166, 0.1607, 0.8888], ["Ta", 0.308, 0.4845, 0.6659], ["Ta", 0.6148, 0.965, 0.7337], ["O", 0.6569, 0.3289, 0.6457], ["Ta", 0.4003, 0.6255, 0.7681], ["N", 0.869, 0.3449, 0.6986], ["Ta", 0.017, 0.651, 0.7566], ["O", 0.3342, 0.1517, 0.957], ["O", 0.3261, 0.3439, 0.6862], ["O", 0.6607, 0.1829, 0.916], ["O", 0.6622, 0.6307, 0.8665], ["O", 0.338, 0.6593, 0.6412], ["O", 0.2851, 0.5405, 0.8406], ["N", 0.4859, 0.4816, 0.6429], ["O", 0.3422, 0.7782, 0.8753], ["O", 0.6183, 0.397, 0.7459], ["O", 0.456, 0.8008, 0.7416], ["Ta", 0.4592, 0.9529, 0.8896], ["O", 0.5647, 0.7317, 0.7905], ["O", 0.356, 0.6798, 0.9615], ["O", 0.542, 0.0465, 0.9597], ["O", 0.037, 0.7897, 0.9156], ["O", 0.332, 0.8115, 0.6858], ["O", 0.7361, 0.9664, 0.7602], ["O", 0.8619, 0.2325, 0.8683], ["O", 0.2986, 0.7001, 0.7863], ["O", 0.1992, 0.3748, 0.9588], ["O", 0.1759, 0.7884, 0.6393], ["O", 0.9881, 0.511, 0.6445], ["O", 0.9351, 0.7527, 0.8512], ["Ta", 0.7352, 0.2766, 0.8792], ["Ta", 0.9853, 0.0955, 0.808], ["N", 0.2314, 0.8769, 0.8235], ["O", 0.6945, 0.8947, 0.9618], ["O", 0.0839, 0.5948, 0.8586], ["O", 0.9748, 0.4588, 0.7568], ["O", 0.3588, 0.0186, 0.9128], ["Ta", 0.7118, 0.046, 0.9411], ["Ta", 0.7981, 0.8185, 0.8502], ["Ta", 0.4597, 0.3076, 0.6683], ["O", 0.9942, 0.9785, 0.6436], ["O", 0.1662, 0.5118, 0.6853], ["O", 0.5231, 0.9578, 0.7983], ["O", 0.6433, 0.8561, 0.8433], ["N", 0.3533, 0.4424, 0.7874], ["Ta", 0.3577, 0.5318, 0.943], ["O", 0.8278, 0.1158, 0.8072], ["O", 0.8813, 0.1113, 0.9169], ["O", 0.6231, 0.4849, 0.6905], ["Ta", 0.2424, 0.5649, 0.8808], ["O", 0.3567, 0.1761, 0.6411], ["O", 0.0434, 0.7755, 0.6848], ["O", 0.6345, 0.8015, 0.6419], ["O", 0.3881, 0.0802, 0.7721], ["O", 0.4581, 0.1963, 0.7001], ["O", 0.4753, 0.6543, 0.6835]]}, "structure_after_r2scan": {"lattice_angstrom": [[9.567, 5.524, 0.0], [-9.567, 5.524, 0.0], [0.0, 0.0, 46.562]], "sites_fractional": [["Ga", 1.0, 0.5, 0.6027], ["Ga", 0.165, 0.826, 0.6026], ["Ga", 0.9973, 0.9928, 0.605], ["Ga", 0.1649, 0.3308, 0.6005], ["Ga", 0.3312, 0.6612, 0.6014], ["Ga", 0.3296, 0.1609, 0.602], ["Ga", 0.4958, 0.4938, 0.6024], ["Ga", 0.6621, 0.8265, 0.6021], ["Ga", 0.4975, 0.9933, 0.6022], ["Ga", 0.659, 0.3284, 0.6031], ["Ga", 0.8316, 0.666, 0.6039], ["Ga", 0.8313, 0.1643, 0.6024], ["N", 0.1645, 0.6601, 0.588], ["N", 0.331, 0.9945, 0.5892], ["N", 0.1621, 0.1604, 0.5894], ["N", 0.3329, 0.4967, 0.5874], ["N", 0.4977, 0.8282, 0.5878], ["N", 0.4967, 0.3279, 0.5884], ["N", 0.6634, 0.6619, 0.5882], ["N", 0.8312, 0.9964, 0.5903], ["N", 0.663, 0.1638, 0.5893], ["N", 0.8294, 0.4955, 0.5902], ["N", 0.0001, 0.8296, 0.5892], ["N", 0.9968, 0.3319, 0.5886], ["Ga", 0.1664, 0.6657, 0.5465], ["Ga", 0.333, 0.9991, 0.5471], ["Ga", 0.1657, 0.1652, 0.5472], ["Ga", 0.3341, 0.5002, 0.5463], ["Ga", 0.4999, 0.8326, 0.5465], ["Ga", 0.5, 0.3332, 0.5467], ["Ga", 0.6662, 0.666, 0.5469], ["Ga", 0.8334, 0.9994, 0.5476], ["Ga", 0.6661, 0.1666, 0.5471], ["Ga", 0.8327, 0.4998, 0.5475], ["Ga", 0.9999, 0.8329, 0.5474], ["Ga", 0.9997, 0.3338, 0.5468], ["N", 0.0, 0.5, 0.5331], ["N", 0.1667, 0.8333, 0.5331], ["N", 0.0, 0.0, 0.5331], ["N", 0.1667, 0.3333, 0.5331], ["N", 0.3333, 0.6667, 0.5331], ["N", 0.3333, 0.1667, 0.5331], ["N", 0.5, 0.5, 0.5331], ["N", 0.6667, 0.8333, 0.5331], ["N", 0.5, 0.0, 0.5331], ["N", 0.6667, 0.3333, 0.5331], ["N", 0.8333, 0.6667, 0.5331], ["N", 0.8333, 0.1667, 0.5331], ["Ga", 0.0, 0.5, 0.491], ["Ga", 0.1667, 0.8333, 0.491], ["Ga", 0.0, 0.0, 0.491], ["Ga", 0.1667, 0.3333, 0.491], ["Ga", 0.3333, 0.6667, 0.491], ["Ga", 0.3333, 0.1667, 0.491], ["Ga", 0.5, 0.5, 0.491], ["Ga", 0.6667, 0.8333, 0.491], ["Ga", 0.5, 0.0, 0.491], ["Ga", 0.6667, 0.3333, 0.491], ["Ga", 0.8333, 0.6667, 0.491], ["Ga", 0.8333, 0.1667, 0.491], ["N", 0.1667, 0.6667, 0.4773], ["N", 0.3333, 1.0, 0.4773], ["N", 0.1667, 0.1667, 0.4773], ["N", 0.3333, 0.5, 0.4773], ["N", 0.5, 0.8333, 0.4773], ["N", 0.5, 0.3333, 0.4773], ["N", 0.6667, 0.6667, 0.4773], ["N", 0.8333, 1.0, 0.4773], ["N", 0.6667, 0.1667, 0.4773], ["N", 0.8333, 0.5, 0.4773], ["N", 0.0, 0.8333, 0.4773], ["N", 1.0, 0.3333, 0.4773], ["Ga", 0.1667, 0.6667, 0.4352], ["Ga", 0.3333, 1.0, 0.4352], ["Ga", 0.1667, 0.1667, 0.4352], ["Ga", 0.3333, 0.5, 0.4352], ["Ga", 0.5, 0.8333, 0.4352], ["Ga", 0.5, 0.3333, 0.4352], ["Ga", 0.6667, 0.6667, 0.4352], ["Ga", 0.8333, 1.0, 0.4352], ["Ga", 0.6667, 0.1667, 0.4352], ["Ga", 0.8333, 0.5, 0.4352], ["Ga", 0.0, 0.8333, 0.4352], ["Ga", 1.0, 0.3333, 0.4352], ["N", 0.0, 0.5, 0.4215], ["N", 0.1667, 0.8333, 0.4215], ["N", 0.0, 0.0, 0.4215], ["N", 0.1667, 0.3333, 0.4215], ["N", 0.3333, 0.6667, 0.4215], ["N", 0.3333, 0.1667, 0.4215], ["N", 0.5, 0.5, 0.4215], ["N", 0.6667, 0.8333, 0.4215], ["N", 0.5, 0.0, 0.4215], ["N", 0.6667, 0.3333, 0.4215], ["N", 0.8333, 0.6667, 0.4215], ["N", 0.8333, 0.1667, 0.4215], ["Ga", 0.0, 0.5, 0.3795], ["Ga", 0.1667, 0.8333, 0.3795], ["Ga", 0.0, 0.0, 0.3795], ["Ga", 0.1667, 0.3333, 0.3795], ["Ga", 0.3333, 0.6667, 0.3795], ["Ga", 0.3333, 0.1667, 0.3795], ["Ga", 0.5, 0.5, 0.3795], ["Ga", 0.6667, 0.8333, 0.3795], ["Ga", 0.5, 0.0, 0.3795], ["Ga", 0.6667, 0.3333, 0.3795], ["Ga", 0.8333, 0.6667, 0.3795], ["Ga", 0.8333, 0.1667, 0.3795], ["N", 0.1667, 0.6667, 0.3657], ["N", 0.3333, 1.0, 0.3657], ["N", 0.1667, 0.1667, 0.3657], ["N", 0.3333, 0.5, 0.3657], ["N", 0.5, 0.8333, 0.3657], ["N", 0.5, 0.3333, 0.3657], ["N", 0.6667, 0.6667, 0.3657], ["N", 0.8333, 1.0, 0.3657], ["N", 0.6667, 0.1667, 0.3657], ["N", 0.8333, 0.5, 0.3657], ["N", 0.0, 0.8333, 0.3657], ["N", 1.0, 0.3333, 0.3657], ["H", 0.3333, 1.0, 0.3438], ["H", 0.1667, 0.1667, 0.3438], ["H", 0.3333, 0.5, 0.3438], ["H", 0.5, 0.8333, 0.3438], ["H", 0.6667, 0.6667, 0.3438], ["H", 0.6667, 0.1667, 0.3438], ["H", 0.8333, 0.5, 0.3438], ["H", 0.0, 0.8333, 0.3438], ["H", 1.0, 0.3333, 0.3438], ["Ga", 0.9998, 0.5077, 0.9986], ["Ga", 0.1741, 0.8381, 0.9999], ["Ga", 0.0048, 0.0036, 0.9985], ["Ga", 0.171, 0.3411, 0.9983], ["Ga", 0.3388, 0.6742, 0.0009], ["Ga", 0.3345, 0.1686, 0.998], ["Ga", 0.5023, 0.5031, 1.0], ["Ga", 0.6722, 0.8439, 1.0], ["Ga", 0.5062, 0.0079, 0.9987], ["Ga", 0.6646, 0.3332, 0.0007], ["Ga", 0.8366, 0.6692, 0.0064], ["Ga", 0.8378, 0.1753, 0.0023], ["N", 0.1684, 0.6698, 0.0134], ["N", 0.3389, 0.0062, 0.0135], ["N", 0.1697, 0.172, 0.0122], ["N", 0.3373, 0.5054, 0.0143], ["N", 0.5052, 0.8414, 0.0139], ["N", 0.4978, 0.3354, 0.0137], ["N", 0.6703, 0.6735, 0.0131], ["N", 0.8425, 0.0071, 0.014], ["N", 0.6691, 0.172, 0.0153], ["N", 0.8315, 0.5001, 0.0145], ["N", 0.0043, 0.8363, 0.0138], ["N", 0.0069, 0.345, 0.013], ["Ga", 0.1669, 0.6668, 0.0554], ["Ga", 0.3352, 0.0017, 0.0552], ["Ga", 0.1678, 0.1681, 0.0547], ["Ga", 0.3332, 0.5002, 0.0556], ["Ga", 0.5005, 0.8351, 0.0555], ["Ga", 0.4987, 0.3328, 0.0554], ["Ga", 0.6653, 0.6674, 0.0561], ["Ga", 0.8351, 0.001, 0.0556], ["Ga", 0.666, 0.1666, 0.0562], ["Ga", 0.833, 0.498, 0.0565], ["Ga", 0.0024, 0.8356, 0.0562], ["Ga", 0.002, 0.3356, 0.0552], ["N", 0.0, 0.5, 0.0695], ["N", 0.1667, 0.8333, 0.0695], ["N", 0.0, 0.0, 0.0695], ["N", 0.1667, 0.3333, 0.0695], ["N", 0.3333, 0.6667, 0.0695], ["N", 0.3333, 0.1667, 0.0695], ["N", 0.5, 0.5, 0.0695], ["N", 0.6667, 0.8333, 0.0695], ["N", 0.5, 0.0, 0.0695], ["N", 0.6667, 0.3333, 0.0695], ["N", 0.8333, 0.6667, 0.0695], ["N", 0.8333, 0.1667, 0.0695], ["Ga", 0.0, 0.5, 0.1116], ["Ga", 0.1667, 0.8333, 0.1116], ["Ga", 0.0, 0.0, 0.1116], ["Ga", 0.1667, 0.3333, 0.1116], ["Ga", 0.3333, 0.6667, 0.1116], ["Ga", 0.3333, 0.1667, 0.1116], ["Ga", 0.5, 0.5, 0.1116], ["Ga", 0.6667, 0.8333, 0.1116], ["Ga", 0.5, 0.0, 0.1116], ["Ga", 0.6667, 0.3333, 0.1116], ["Ga", 0.8333, 0.6667, 0.1116], ["Ga", 0.8333, 0.1667, 0.1116], ["N", 0.1667, 0.6667, 0.1253], ["N", 0.3333, 1.0, 0.1253], ["N", 0.1667, 0.1667, 0.1253], ["N", 0.3333, 0.5, 0.1253], ["N", 0.5, 0.8333, 0.1253], ["N", 0.5, 0.3333, 0.1253], ["N", 0.6667, 0.6667, 0.1253], ["N", 0.8333, 1.0, 0.1253], ["N", 0.6667, 0.1667, 0.1253], ["N", 0.8333, 0.5, 0.1253], ["N", 0.0, 0.8333, 0.1253], ["N", 1.0, 0.3333, 0.1253], ["Ga", 0.1667, 0.6667, 0.1673], ["Ga", 0.3333, 1.0, 0.1673], ["Ga", 0.1667, 0.1667, 0.1673], ["Ga", 0.3333, 0.5, 0.1673], ["Ga", 0.5, 0.8333, 0.1673], ["Ga", 0.5, 0.3333, 0.1673], ["Ga", 0.6667, 0.6667, 0.1673], ["Ga", 0.8333, 1.0, 0.1673], ["Ga", 0.6667, 0.1667, 0.1673], ["Ga", 0.8333, 0.5, 0.1673], ["Ga", 0.0, 0.8333, 0.1673], ["Ga", 1.0, 0.3333, 0.1673], ["N", 0.0, 0.5, 0.1811], ["N", 0.1667, 0.8333, 0.1811], ["N", 0.0, 0.0, 0.1811], ["N", 0.1667, 0.3333, 0.1811], ["N", 0.3333, 0.6667, 0.1811], ["N", 0.3333, 0.1667, 0.1811], ["N", 0.5, 0.5, 0.1811], ["N", 0.6667, 0.8333, 0.1811], ["N", 0.5, 0.0, 0.1811], ["N", 0.6667, 0.3333, 0.1811], ["N", 0.8333, 0.6667, 0.1811], ["N", 0.8333, 0.1667, 0.1811], ["Ga", 0.0, 0.5, 0.2231], ["Ga", 0.1667, 0.8333, 0.2231], ["Ga", 0.0, 0.0, 0.2231], ["Ga", 0.1667, 0.3333, 0.2231], ["Ga", 0.3333, 0.6667, 0.2231], ["Ga", 0.3333, 0.1667, 0.2231], ["Ga", 0.5, 0.5, 0.2231], ["Ga", 0.6667, 0.8333, 0.2231], ["Ga", 0.5, 0.0, 0.2231], ["Ga", 0.6667, 0.3333, 0.2231], ["Ga", 0.8333, 0.6667, 0.2231], ["Ga", 0.8333, 0.1667, 0.2231], ["N", 0.1667, 0.6667, 0.2369], ["N", 0.3333, 1.0, 0.2369], ["N", 0.1667, 0.1667, 0.2369], ["N", 0.3333, 0.5, 0.2369], ["N", 0.5, 0.8333, 0.2369], ["N", 0.5, 0.3333, 0.2369], ["N", 0.6667, 0.6667, 0.2369], ["N", 0.8333, 1.0, 0.2369], ["N", 0.6667, 0.1667, 0.2369], ["N", 0.8333, 0.5, 0.2369], ["N", 0.0, 0.8333, 0.2369], ["N", 1.0, 0.3333, 0.2369], ["H", 0.3333, 1.0, 0.2588], ["H", 0.1667, 0.1667, 0.2588], ["H", 0.3333, 0.5, 0.2588], ["H", 0.5, 0.8333, 0.2588], ["H", 0.6667, 0.6667, 0.2588], ["H", 0.6667, 0.1667, 0.2588], ["H", 0.8333, 0.5, 0.2588], ["H", 0.0, 0.8333, 0.2588], ["H", 1.0, 0.3333, 0.2588], ["O", 0.1648, 0.8125, 0.7609], ["N", 0.5254, 0.3284, 0.9046], ["Ta", 0.0495, 0.697, 0.8343], ["Ta", 0.5522, 0.4237, 0.8688], ["O", 0.6316, 0.9382, 0.6943], ["Ta", 0.2519, 0.3702, 0.8246], ["O", 0.6323, 0.3337, 0.9623], ["O", 0.1278, 0.0948, 0.9065], ["O", 0.5011, 0.5193, 0.9608], ["O", 0.3125, 0.2435, 0.7437], ["O", 0.9735, 0.6124, 0.7985], ["Ta", 0.4601, 0.1973, 0.742], ["O", 0.0937, 0.175, 0.8421], ["O", 0.8353, 0.1958, 0.6416], ["O", 0.575, 0.105, 0.7384], ["O", 0.6785, 0.377, 0.8526], ["O", 0.019, 0.0046, 0.7042], ["N", 0.8037, 0.6721, 0.643], ["O", 0.0874, 0.3003, 0.7975], ["Ta", 0.6568, 0.907, 0.8055], ["O", 0.5397, 0.6012, 0.7418], ["O", 0.564, 0.0929, 0.8645], ["O", 0.8289, 0.1926, 0.9641], ["O", 0.1223, 0.3506, 0.8854], ["O", 0.0759, 0.0931, 0.7759], ["Ta", 0.9487, 0.873, 0.6789], ["O", 0.1471, 0.5792, 0.9166], ["Ta", 0.1794, 0.2837, 0.76], ["Ta", 0.9929, 0.5953, 0.9229], ["Ta", 0.1569, 0.9676, 0.935], ["O", 0.848, 0.4505, 0.9025], ["O", 0.5753, 0.9121, 0.9105], ["N", 0.8459, 0.883, 0.8129], ["Ta", 0.6473, 0.6397, 0.6626], ["O", 0.0775, 0.6189, 0.7183], ["O", 0.3899, 0.3457, 0.846], ["O", 0.8915, 0.9652, 0.8721], ["Ta", 0.6693, 0.5653, 0.7281], ["Ta", 0.0307, 0.4136, 0.7213], ["O", 0.0364, 0.9862, 0.9601], ["O", 0.2356, 0.4809, 0.7426], ["O", 0.9667, 0.5544, 0.9618], ["Ta", 0.3149, 0.8832, 0.7901], ["O", 0.8497, 0.6492, 0.7458], ["Ta", 0.4926, 0.8276, 0.6666], ["Ta", 0.8267, 0.3391, 0.6596], ["O", 0.0349, 0.2493, 0.7325], ["N", 0.3793, 0.5541, 0.9029], ["Ta", 0.5125, 0.2087, 0.9353], ["O", 0.7595, 0.738, 0.6982], ["Ta", 0.1441, 0.686, 0.6743], ["O", 0.193, 0.8604, 0.9614], ["O", 0.5068, 0.9612, 0.6406], ["O", 0.18, 0.3604, 0.6388], ["Ta", 0.0133, 0.1525, 0.8882], ["Ta", 0.3046, 0.4778, 0.6661], ["Ta", 0.6046, 0.9542, 0.7345], ["O", 0.6497, 0.3231, 0.646], ["Ta", 0.3899, 0.6145, 0.7684], ["N", 0.8632, 0.3384, 0.698], ["Ta", 0.0068, 0.6372, 0.7573], ["O", 0.3343, 0.1487, 0.9572], ["O", 0.3217, 0.3376, 0.6864], ["O", 0.6583, 0.1763, 0.916], ["O", 0.6512, 0.6184, 0.8669], ["O", 0.337, 0.6537, 0.6413], ["O", 0.279, 0.5312, 0.8411], ["N", 0.4826, 0.4748, 0.6432], ["O", 0.3377, 0.7705, 0.876], ["O", 0.6053, 0.385, 0.7464], ["O", 0.4456, 0.7909, 0.7424], ["Ta", 0.4552, 0.9461, 0.8897], ["O", 0.5517, 0.7191, 0.7918], ["O", 0.3555, 0.6788, 0.9618], ["O", 0.5414, 0.0429, 0.96], ["O", 0.036, 0.7849, 0.916], ["O", 0.3279, 0.8031, 0.6865], ["O", 0.7228, 0.9526, 0.7615], ["O", 0.8593, 0.2287, 0.8687], ["O", 0.2876, 0.6879, 0.7866], ["O", 0.196, 0.3704, 0.9591], ["O", 0.1716, 0.7827, 0.6401], ["O", 0.9855, 0.5059, 0.6448], ["O", 0.9246, 0.7409, 0.8516], ["Ta", 0.7307, 0.2709, 0.879], ["Ta", 0.9722, 0.0854, 0.809], ["N", 0.2189, 0.8625, 0.8241], ["O", 0.6952, 0.8914, 0.962], ["O", 0.0768, 0.5878, 0.8604], ["O", 0.9654, 0.4449, 0.7566], ["O", 0.3558, 0.0128, 0.9134], ["Ta", 0.7108, 0.0406, 0.9407], ["Ta", 0.7878, 0.8072, 0.8508], ["Ta", 0.455, 0.2989, 0.6686], ["O", 0.9922, 0.9735, 0.6439], ["O", 0.1631, 0.5054, 0.6858], ["O", 0.5091, 0.9449, 0.7999], ["O", 0.6331, 0.8452, 0.8443], ["N", 0.3424, 0.4312, 0.7882], ["Ta", 0.3538, 0.5287, 0.9434], ["O", 0.8138, 0.1038, 0.8083], ["O", 0.8779, 0.1038, 0.9167], ["O", 0.6162, 0.4755, 0.6908], ["Ta", 0.2378, 0.5577, 0.8811], ["O", 0.3512, 0.1692, 0.6412], ["O", 0.045, 0.7752, 0.6861], ["O", 0.6315, 0.7947, 0.6421], ["O", 0.3768, 0.0698, 0.7732], ["O", 0.4483, 0.1867, 0.7007], ["O", 0.4712, 0.647, 0.6835]]}, "definitions": "The barrier for holes is the channel's valence edge less the insulator's, and that for electrons is the insulator's conduction edge less the channel's. By our own rule, the glass's valence edge passes over one filled level for every 20 anions, which in oxides usually puts it 0.2 to 0.7 eV under the highest, and with nitrogen can put it further. Its conduction edge passes over up to as many empty levels that are spread over fewer than ten atoms.", "run_times": ["r²SCAN and HSE06 on the channel's crystal (4 atoms): 11 s on 16 vCPUs (Intel Xeon).", "melt, quench and vibrations of the glass with PET-MAD, 6 runs (98 atoms): 808 to 2,066 s each on 4 vCPUs (AMD EPYC, Intel Xeon).", "r²SCAN relaxation of the glass in the DFT code, 6 runs (98 atoms): 106 to 384 s each on 16 vCPUs (AMD EPYC).", "levels of the glass in the DFT code, once with HSE06 and twice with dielectric-dependent PBE0, 6 runs (98 atoms): 179 to 394 s each on 16 vCPUs (AMD EPYC).", "melt and quench of the insulator on the channel with PET-MAD, 10 runs (278 atoms): 746 to 6,553 s each on 16 vCPUs (AMD EPYC, Intel Xeon).", "r²SCAN relaxation of the stack in the DFT code, 10 runs (368 atoms): 417 to 1,246 s each on 16 vCPUs (AMD EPYC, Intel Xeon)."]}